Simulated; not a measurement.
{"formula": "Pb2ZrTiO6", "space_group": "R3m", "property": "a dopant's or impurity's charge states, levels and formation energy", "of": {"defect": "P on Zr's site"}, "series": ["Guests on Zr's site in Pb2ZrTiO6 (R3m)", "P on Zr's site in different crystals"], "results": {"r²SCAN": {"method": {"name": "r²SCAN supercell at one k-point, searched from several starting structures in PBEsol, corrected for its size, and set against HSE06's band edges", "program": "VASP 6.6.1 for the supercells and the alignment of the band edges, and our DFT code for the host's permittivities, gap in HSE06 and competing phases, with our own scripts for the search, the relaxations and the size correction", "known_error": "As it's run here, 16 levels of single donors were 0.12 eV from measured ones on average, or 39% of their mean depth. It gave no value for 4 more, which may be the harder ones. The tests of the method as it's run here weren't blind: the calculation, and our rules for which values count, were refined after results on those cases had been seen, though nothing was fitted to them. With earlier builds and no larger supercell, a blind test missed our pass mark on 20 donors, whose depths were 0.15 eV from measured ones on average (75% of the mean depth). Formation energies were checked only for 8 interstitial 3d metals in Si, and were 0.43 eV (16%) from measured ones on average, and mostly too low.", "formation_energies": "They are VASP's, and aren't shifted to our DFT code's, since no repeat in that code gave one. Only one of the host's elements is set by our DFT code's formation energy of the host. VASP's PAW files here are lighter, and on 247 binary compounds such files' formation energies differed from our DFT code's by 2% on average, but by up to 0.6 eV an ion in oxides."}, "values": {"stable_charges": null, "transition_levels": null, "formation_energy_with_fermi_level_at_valence_band_top_eV": null, "formation_energy_with_fermi_level_in_mid_gap_eV": null}}, "HSE06": {"method": {"name": "HSE06 supercell at one k-point, with the atoms relaxed from where r²SCAN left them after a search in PBEsol, and corrected for its size", "program": "Our DFT code, after the semilocal runs in VASP 6.6.1, with our own scripts for the search, the relaxations and the size correction", "known_error": "As it's run here, 19 levels of single donors were 0.10 eV from measured ones on average, or 32% of their mean depth. It gave no value for 1 more, which may be the harder ones. The tests of the method as it's run here weren't blind: the calculation, and our rules for which values count, were refined after results on those cases had been seen, though nothing was fitted to them. With an earlier build of VASP, no larger supercell and the atoms held, a blind test missed our pass mark on 20 donors, whose depths were 0.13 eV from measured ones on average (59% of the mean depth)."}, "values": {"stable_charges": null, "transition_levels": null}}, "DD-RSH-CAM": {"method": {"name": "DD-RSH-CAM supercell at one k-point, with the atoms relaxed from where r²SCAN left them after a search in PBEsol, and corrected for its size", "program": "Our DFT code, after the semilocal runs in VASP 6.6.1, with our own scripts for the search, the relaxations and the size correction", "known_error": "As it's run here, 20 levels of single donors were 0.15 eV from measured ones on average, or 50% of their mean depth, and mostly too deep. The tests of the method as it's run here weren't blind: the calculation, and our rules for which values count, were refined after results on those cases had been seen, though nothing was fitted to them. With an earlier build of VASP, no larger supercell and the atoms held, a blind test missed our pass mark on 17 donors, whose depths were 0.19 eV from measured ones on average (79% of the mean depth)."}, "values": {"stable_charges": null, "transition_levels": null}}}, "agreement": "No functional gave this defect settled charges or levels, so there are none to compare.", "explaining_quantities": {"about": "These are for the first supercell, and the charges that came out stable, except those whose energy is only an estimate. Each functional relaxes from the last one's structure, and stops once it's predicted to gain under 8 meV more (16 in r²SCAN, after its first step), so distances may be a few hundredths of an Å off its own minimum, or still the last one's. One k-point can split bonds that should be equal, by as much as 6% for a soft centre in a narrow gap, and so a splitting of that size doesn't show a real distortion. A guest's move off its site may be false too. Orbitals are Kohn–Sham ones at the supercell's one k-point, which misses the band edges, and count from that functional's own valence-band top with no correction for the cell's charge, so they aren't transition levels. The nearest atoms needn't all be bonded.", "host_band_edges_on_r²SCAN's_structure_with_the_mean_potentials_aligned": {"r²SCAN": {"valence_band_top_eV": 0.0, "conduction_band_bottom_eV": 2.99}, "HSE06": {"valence_band_top_eV": -0.43, "conduction_band_bottom_eV": 3.45}}, "r²SCAN": {"moments_and_shares": "within VASP's atomic spheres", "nearest_atoms_of_the_replaced_atom_Å": {"O": [2.02, 2.02, 2.02, 2.19, 2.19, 2.2]}, "by_charge": {"+1": {"is_settled": false, "nearest_atoms_Å": {"O": [1.54, 1.54, 1.55, 1.56, 2.83, 2.84]}, "guest_off_its_site_Å": 0.6, "largest_move_of_a_host_atom_Å": 0.74, "the_cell's_moment_μB": 0, "highest_filled_orbital": {"eV": -0.15, "percent_on_the_guest": 0}, "lowest_empty_orbital": {"eV": 3.27, "percent_on_the_guest": 0}}, "-1": {"is_settled": false, "nearest_atoms_Å": {"O": [1.63, 1.64, 1.64, 2.69, 2.71, 2.71]}, "guest_off_its_site_Å": 0.49, "largest_move_of_a_host_atom_Å": 0.4, "the_cell's_moment_μB": 0, "highest_filled_orbital": {"eV": 1.77, "percent_on_the_guest": 35}, "lowest_empty_orbital": {"eV": 3.27, "percent_on_the_guest": 0}}}}, "HSE06": {"moments_and_shares": "Hirshfeld's and Voronoi's, in our DFT code", "nearest_atoms_of_the_replaced_atom_Å": {"O": [2.0, 2.01, 2.01, 2.21, 2.21, 2.22]}, "by_charge": {"+1": {"is_settled": false, "nearest_atoms_Å": {"O": [1.54, 1.55, 1.55, 1.55, 2.86, 2.88]}, "guest_off_its_site_Å": 0.59, "largest_move_of_a_host_atom_Å": 0.77, "the_cell's_moment_μB": 0, "highest_filled_orbital": {"eV": -0.18, "percent_on_the_guest": 0}, "lowest_empty_orbital": {"eV": 4.24, "percent_on_the_guest": 0}}, "0": {"is_settled": false, "nearest_atoms_Å": {"O": [1.53, 1.54, 1.55, 1.57, 2.86, 2.89]}, "guest_off_its_site_Å": 0.59, "largest_move_of_a_host_atom_Å": 0.78, "the_cell's_moment_μB": 1, "moment_on_the_guest_μB": 0.0, "highest_filled_orbital": {"eV": 2.15, "percent_on_the_guest": 0}, "lowest_empty_orbital": {"eV": 4.34, "percent_on_the_guest": 0}}, "-1": {"is_settled": false, "nearest_atoms_Å": {"O": [1.62, 1.63, 1.64, 2.73, 2.74, 2.75]}, "guest_off_its_site_Å": 0.46, "largest_move_of_a_host_atom_Å": 0.4, "the_cell's_moment_μB": 0, "highest_filled_orbital": {"eV": 1.58, "percent_on_the_guest": 42}, "lowest_empty_orbital": {"eV": 4.27, "percent_on_the_guest": 0}}}}, "DD-RSH-CAM": {"moments_and_shares": "Hirshfeld's and Voronoi's, in our DFT code", "nearest_atoms_of_the_replaced_atom_Å": {"O": [2.0, 2.0, 2.01, 2.22, 2.22, 2.23]}, "by_charge": {"+1": {"is_settled": false, "nearest_atoms_Å": {"O": [1.53, 1.54, 1.54, 1.54, 2.89, 2.91]}, "guest_off_its_site_Å": 0.59, "largest_move_of_a_host_atom_Å": 0.82, "the_cell's_moment_μB": 0, "highest_filled_orbital": {"eV": -0.17, "percent_on_the_guest": 0}, "lowest_empty_orbital": {"eV": 4.87, "percent_on_the_guest": 0}}, "0": {"is_settled": false, "nearest_atoms_Å": {"O": [1.52, 1.53, 1.54, 1.55, 2.89, 2.92]}, "guest_off_its_site_Å": 0.59, "largest_move_of_a_host_atom_Å": 0.79, "the_cell's_moment_μB": 1, "moment_on_the_guest_μB": 0.0, "highest_filled_orbital": {"eV": 1.41, "percent_on_the_guest": 0}, "lowest_empty_orbital": {"eV": 4.96, "percent_on_the_guest": 0}}, "-1": {"is_settled": false, "nearest_atoms_Å": {"O": [1.6, 1.61, 1.61, 2.75, 2.76, 2.76]}, "guest_off_its_site_Å": 0.46, "largest_move_of_a_host_atom_Å": 0.43, "the_cell's_moment_μB": 0, "highest_filled_orbital": {"eV": 1.62, "percent_on_the_guest": 44}, "lowest_empty_orbital": {"eV": 4.92, "percent_on_the_guest": 0}}}}}, "structure": {"host": {"relaxed_in": "r²SCAN", "relaxed_by": "our DFT code", "cell": {"a": 5.734, "c": 14.243}, "sites": [["Pb", "3a", 0, 0, 0], ["Pb", "3a", 0, 0, 0.4975], ["Zr", "3a", 0, 0, 0.7297], ["Ti", "3a", 0, 0, 0.2297], ["O", "9b", 0.1667, 0.8333, 0.2936], ["O", "9b", 0.1768, 0.8232, 0.7988]], "starting_structure": "a calculated one from the Materials Project"}, "defect_in_r²SCAN": {"supercell_vectors_Å": [[5.734, -6.621, -4.748], [-2.867, 8.276, -4.748], [5.734, 6.621, 4.748]], "the_16_nearest_atoms_from_the_guest_by_charge_Å": {"+1, not settled": [["O", 1.29, -0.48, 0.69], ["O", -1.31, -0.48, 0.66], ["O", 0.02, 1.53, 0.21], ["O", 0.02, -0.74, -1.37], ["O", -1.54, 1.3, -1.98], ["O", 1.63, 1.31, -1.92], ["Pb", -2.74, -1.05, -1.35], ["Pb", 0.15, -3.13, 0.95], ["Pb", 2.74, -1.25, -1.4], ["Pb", 2.64, 1.85, 0.84], ["Pb", 0.06, 0.45, 3.39], ["Pb", 0.06, 0.43, -3.54], ["Pb", -2.81, 2.06, 0.95], ["Pb", -0.05, 3.31, -1.44], ["Ti", -2.88, -1.3, 2.02], ["Ti", 2.95, -1.37, 1.99]], "-1, not settled": [["O", 0.02, 1.48, 0.68], ["O", 1.3, -0.76, 0.65], ["O", -1.29, -0.75, 0.7], ["O", 1.57, 0.92, -1.98], ["O", 0.03, -1.82, -2.01], ["O", -1.58, 0.9, -2.01], ["Pb", -2.56, -1.39, -1.34], ["Pb", 0.04, 2.98, -1.37], ["Pb", 2.57, -1.51, -1.37], ["Pb", -0.04, 0.02, 3.35], ["Pb", 0.03, -3.26, 0.97], ["Pb", 2.88, 1.64, 0.94], ["Pb", -2.87, 1.7, 0.95], ["Pb", 0.02, 0.0, -3.48], ["Ti", 2.89, -1.69, 1.95], ["Ti", -0.01, 3.36, 1.93]]}}}, "notes": {"on all the methods": ["Charges from +1 to −1 were calculated, in a supercell of 60 atoms whose images lie 10.0 Å apart. There, at one mean-value k-point, away from Γ, VASP relaxed 13 defect structures with PBEsol, and then, with r²SCAN, the best at each charge that the defect held. A relaxation stops, often at its first step in the second functional, once it is predicted to gain under 4 meV more in the first or 8 meV in the second (16 after its first step), and that gain is counted. One that runs out of steps may have up to 50 meV left. The size correction (after Kumagai and Oba) uses a static permittivity of 30 to 177 by axis.", "At a charge of −1 at least one starting structure didn't settle, or moved atoms too far out for this cell, and is left out.", "Only the nearest neighbours are listed, so longer bonds may be left out.", "Every value leaves out spin–orbit coupling, which in r²SCAN narrows the host's gap by 0.03 eV (1%).", "The host was relaxed with its symmetry kept. On a coarser k-mesh that both codes took, VASP's gap with the supercell's PAW files differs from our DFT code's in HSE06 by −0.056 eV (−1.4%), and in DD-RSH-CAM by +0.013 eV (+0.3%). The conduction-band bottom is set by our DFT code's gap, so depths below it from VASP's cells would change by as much against VASP's own.", "DD-RSH-CAM's share of exact exchange comes from the electronic permittivity in r²SCAN, and wasn't made self-consistent. Fitted to the screening in the random-phase approximation on r²SCAN's bands, its inverse range is 1.40 Å⁻¹.", "The search can miss a lower structure. In the quickest 59 settled defects of a random sample, twelve further random starting structures at each charge that they held lowered the least energy at some Fermi level by over 0.1 eV in 8, in r²SCAN's first supercell, and by up to 1.3 eV (26% of that gap). This record's search had no such random structures.", "To scale any error here, 0.1 eV is 2.6% of this crystal's gap in HSE06. The tests and other runs of ours that the methods' notes cite mostly used earlier builds of the programs."], "on r²SCAN": ["The band edges are HSE06's, by our DFT code, 3.9 eV apart, with the top placed by VASP. Aligned by the mean electrostatic potential, HSE06's valence-band top lies 0.43 eV below r²SCAN's, and its conduction-band bottom 0.46 eV above r²SCAN's, whose gap is 2.99 eV with the supercell's settings. Unless it is said below, a deep level stays put while those edges move, so its depth changes by that edge's shift.", "The defect's levels aren't settled, since at a charge of −1 a rearrangement reached the far half of the cell. Started from the same rearrangement, the perfect supercell gains nothing that matters in PBEsol, so the rearrangement is the defect's own, and reaches too far for this cell.", "The study goes on without counting those runs of the defect, so none of the numbers below is settled. As the Fermi level rises through the gap, the defect's charge goes from +1 to −1. (+1/−1) lies 3.30 eV above the valence-band top and 0.58 eV below the conduction-band bottom. It takes more than one electron at once (negative U), and there the charge 0 lies 0.12 eV higher with its electron self-trapped (and its self-interaction taken out). A missing state could only deepen the donor level.", "At a charge of +1, it has 4 O at 1.55 Å, where Zr had 6 O at 2.01 to 2.21 Å (of which 2 O are now 2.83 Å away), and lies 0.6 Å off the site, and 2 O atoms have moved 0.7 Å towards the defect's site. At a charge of −1, it has 3 O at 1.64 Å, where Zr had 6 O at 2.01 to 2.21 Å (of which 3 O are now 2.71 Å away), and lies 0.5 Å off the site.", "Formation energy, not settled: 1.16 eV with the Fermi level in mid-gap (−0.78 eV at the valence-band top and 1.95 eV at the conduction-band bottom), under the conditions of growth that favour the defect most, with chemical potentials, counted from the elements at 0 K, of −3.52 eV for P and −6.26 eV for Zr, in equilibrium with elemental Pb, solid PbO from the Materials Project, solid Pb₈O₅(PO₄)₂ from the Materials Project and solid ZrO₂ from the Materials Project. Where the energy is below zero, the defect would form until it had moved the Fermi level. These energies put the crystal 31 meV per atom above its competing phases of other formulas, so it is taken as level with them, which narrows the chemical potentials' range or fixes them.", "At a charge of 0 the defect can capture a hole from the valence-band top, which frees 3.42 eV. Its luminescence isn't settled, since its levels aren't, so these numbers are only for information. The atoms then move, by 5.5 amu^½ Å in mass-weighted distance, and give 0.91 eV to phonons, so the emission peaks at 2.51 eV. Of that relaxation, 0.30 eV is the correction for the cell's size, mostly for the ions' polarisation beyond it. The motion and its forces are only those within the cell. By the forces that set off that motion, the phonons' mean energy is 72 meV, and so the Huang–Rhys factor is 13. That makes the band 0.60 eV wide at half its height in the cold, and 0.64 eV at 300 K. The two states' parabolas cross 1.7 eV up, which is the classical barrier to capture without light. Any error in HSE06's gap passes into these energies. This capture is at the level (+1/0), 3.42 eV above the valence-band top and 0.46 eV below the conduction-band bottom. That isn't among the levels above, since the state at a charge of 0 misses being stable by 0.12 eV where it comes nearest. In that state the electron traps itself. 84% of its orbital is on one Ti. The Ti's 5 bonds to O, of 1.82 to 2.03 Å, lengthen by between 0.00 and 0.16 Å. The Ti moves 0.20 Å relative to those neighbours.", "These further numbers aren't settled. Another state at a charge of −1 isn't counted, since a rearrangement reached the far half of the cell. If it is counted, then by r²SCAN's own states, at +1, 0 and −1, without the trapped one, (+1/−1) lies 0.81 eV below the conduction-band bottom.", "The chemical potentials rest on energies at 0 K in r²SCAN, by our DFT code, of the elements, the host and any competing phases, each relaxed within its symmetry and searched for lower magnetic states in small cells. Those phases were picked from lists of known and predicted crystals by earlier calculations and learned potentials' estimates, so one may have been missed. Unmeasured cells that seem to be only the host with a little of the guest weren't counted."], "on HSE06": ["The defect's levels aren't settled, since at a charge of −1 a rearrangement reached the far half of the cell. Started from the same rearrangement, the perfect supercell gains nothing that matters in PBEsol, so the rearrangement is the defect's own, and reaches too far for this cell. The study goes on without counting those runs of the defect, so none of the numbers below is settled.", "Our DFT code then relaxed the perfect cell and five of the defect's structures in HSE06, on the same lattice. The perfect cell's atoms moved by up to 0.04 Å, which gained 0.07 eV, and the defect's structures were given the same moves beforehand. The valence-band top and the gap of 3.92 eV are HSE06's by our DFT code for the crystal's own cell, whose atoms were relaxed likewise, but on a k-mesh and with its symmetry kept. That widened the gap by 0.04 eV.", "At each structure's end our DFT code searched for a lower electronic state, with the net spin free. The atoms were held in that search, so it can miss a state that is lower only once they have moved. For the states that count it found none more than 0.03 eV lower.", "As the Fermi level rises through the gap, the defect's charge goes from +1 to 0, then −1. (+1/0) lies 3.27 eV above the valence-band top and 0.64 eV below the conduction-band bottom. (0/−1) lies 3.49 eV above the valence-band top and 0.43 eV below the conduction-band bottom.", "Counting from the valence-band top, the study from r²SCAN's energies, in HSE06's gap of 3.88 eV on r²SCAN's structure, has (+1/−1) at 3.30 eV.", "At a charge of +1, it has 4 O at 1.55 Å, where Zr had 6 O at 2.00 to 2.23 Å (of which 2 O are now 2.87 Å away), and lies 0.6 Å off the site, and 2 O atoms have moved 0.7 to 0.8 Å towards the defect's site. At a charge of 0, with one unpaired electron and 84% of the atoms' spin on one Ti, it has 4 O at 1.53 to 1.57 Å, where Zr had 6 O at 2.00 to 2.23 Å (of which 2 O are now 2.86 to 2.89 Å away), and lies 0.6 Å off the site, and 2 O atoms have moved 0.7 to 0.8 Å towards the defect's site. At a charge of −1, it has 3 O at 1.63 Å, where Zr had 6 O at 2.00 to 2.23 Å (of which 3 O are now 2.74 Å away), and lies 0.5 Å off the site.", "The defect's own relaxation in HSE06 gained 0.08 eV at +1, 0.06 eV at 0 and 0.06 eV at −1.", "At a charge of 0 the defect can capture a hole from the valence-band top, which frees 3.27 eV. Its luminescence isn't settled, since its levels aren't, so these numbers are only for information. The atoms then move, by 5.5 amu^½ Å in mass-weighted distance, and give 1.07 eV to phonons, so the emission peaks at 2.21 eV. Of that relaxation, 0.25 eV is the correction for the cell's size, mostly for the ions' polarisation beyond it. The motion and its forces are only those within the cell. By the forces that set off that motion, the phonons' mean energy is 73 meV, and so the Huang–Rhys factor is 15. That makes the band 0.66 eV wide at half its height in the cold, and 0.70 eV at 300 K. The two states' parabolas cross 1.1 eV up, which is the classical barrier to capture without light. Any error in HSE06's gap passes into these energies.", "These further numbers aren't settled. Another state at a charge of −1 isn't counted, since a rearrangement reached the far half of the cell before the hybrid's own relaxation. If it is counted, then by HSE06's own states, at +1, 0 and −1, (+1/−1) lies 0.74 eV below the conduction-band bottom."], "on DD-RSH-CAM": ["The defect's levels aren't settled, since at a charge of −1 a rearrangement reached the far half of the cell. Started from the same rearrangement, the perfect supercell gains nothing that matters in PBEsol, so the rearrangement is the defect's own, and reaches too far for this cell. The study goes on without counting those runs of the defect, so none of the numbers below is settled.", "Our DFT code then relaxed the perfect cell and five of the defect's structures in DD-RSH-CAM, on the same lattice. The perfect cell's atoms moved by up to 0.06 Å, which gained 0.17 eV, and the defect's structures were given the same moves beforehand. The valence-band top and the gap of 4.42 eV are DD-RSH-CAM's by our DFT code for the crystal's own cell, whose atoms were relaxed likewise, but on a k-mesh and with its symmetry kept. That widened the gap by 0.05 eV. DD-RSH-CAM's share of exact exchange falls from 100% at short range to 16% at long range, which is the inverse of the crystal's electronic permittivity, and is half way between at 0.3 Å. Where a band edge is made of d levels whose shell isn't full, DD-RSH-CAM's gap can be far too wide: by 1 to 3 eV in the monoxides from MnO to NiO (Liu et al., 2020, J. Phys.: Condens. Matter 32, 015502). In our tests it is 0.7 eV too wide in TiO₂, whose shell is empty, and in LiCoO₂, whose cobalt has no moment, it is 6.5 eV where HSE06 gives 4.2.", "At each structure's end our DFT code searched for a lower electronic state, with the net spin free. The atoms were held in that search, so it can miss a state that is lower only once they have moved. For the states that count it found none more than 0.03 eV lower.", "As the Fermi level rises through the gap, the defect's charge goes from +1 to 0, then −1. (+1/0) lies 3.31 eV above the valence-band top and 1.11 eV below the conduction-band bottom. (0/−1) lies 4.19 eV above the valence-band top and 0.23 eV below the conduction-band bottom.", "Counting from the valence-band top, the study from r²SCAN's energies, in HSE06's gap of 3.9 eV, has (+1/−1) at 3.30 eV. That puts (+1/−1) 0.58 eV below HSE06's conduction-band bottom.", "At a charge of +1, it has 4 O at 1.53 Å, where Zr had 6 O at 1.99 to 2.24 Å (of which 2 O are now 2.90 Å away), and lies 0.6 Å off the site, and 2 O atoms have moved 0.7 to 0.8 Å towards the defect's site. At a charge of 0, with one unpaired electron and 86% of the atoms' spin on one Ti, it has 4 O at 1.52 to 1.55 Å, where Zr had 6 O at 1.99 to 2.24 Å (of which 2 O are now 2.89 to 2.92 Å away), and lies 0.6 Å off the site, and 2 O atoms have moved 0.7 to 0.8 Å towards the defect's site. At a charge of −1, it has 3 O at 1.61 Å, where Zr had 6 O at 1.99 to 2.24 Å (of which 3 O are now 2.76 Å away), and lies 0.5 Å off the site.", "The defect's own relaxation in DD-RSH-CAM gained 0.18 eV at +1, 0.16 eV at 0 and 0.12 eV at −1.", "At a charge of 0 the defect can capture a hole from the valence-band top, which frees 3.31 eV. Its luminescence isn't settled, since its levels aren't, so these numbers are only for information. The atoms then move, by 5.4 amu^½ Å in mass-weighted distance, and give 1.21 eV to phonons, so the emission peaks at 2.10 eV. Of that relaxation, 0.25 eV is the correction for the cell's size, mostly for the ions' polarisation beyond it. The motion and its forces are only those within the cell. By the forces that set off that motion, the phonons' mean energy is 76 meV, and so the Huang–Rhys factor is 16. That makes the band 0.71 eV wide at half its height in the cold, and 0.75 eV at 300 K. The two states' parabolas cross 0.92 eV up, which is the classical barrier to capture without light. Any error in DD-RSH-CAM's gap passes into these energies.", "These further numbers aren't settled. Another state at a charge of −1 isn't counted, since a rearrangement reached the far half of the cell before the hybrid's own relaxation. If it is counted, then by DD-RSH-CAM's own states, at +1, 0 and −1, (0/−1) lies 0.67 eV below the conduction-band bottom."]}, "run_times": ["HSE06 single point, with a search for lower states, in our DFT code, 2 runs (60 atoms): 133 to 232 s each on 8 vCPUs (AMD EPYC, Intel Xeon).", "HSE06 relaxation, with a search for lower states, in our DFT code, 6 runs (60 atoms): 218 to 2,460 s each on 8 vCPUs (AMD EPYC, Intel Xeon).", "HSE06 band edges of the host in our DFT code (10 atoms): 26 s on 16 vCPUs (AMD EPYC).", "HSE06 relaxation of the host's own cell in our DFT code (10 atoms): 149 s on 8 vCPUs (Intel Xeon).", "HSE06 band edges of the host in our DFT code (10 atoms): 80 s on 8 vCPUs (Intel Xeon).", "DD-RSH-CAM single point, with a search for lower states, in our DFT code, 2 runs (60 atoms): 144 to 562 s each on 8 vCPUs (AMD EPYC).", "DD-RSH-CAM relaxation, with a search for lower states, in our DFT code, 6 runs (60 atoms): 348 to 4,200 s each on 8 vCPUs (AMD EPYC, Intel Xeon).", "DD-RSH-CAM band edges of the host in our DFT code (10 atoms): 46 s on 16 vCPUs (AMD EPYC).", "DD-RSH-CAM relaxation of the host's own cell in our DFT code (10 atoms): 126 s on 8 vCPUs (AMD EPYC).", "DD-RSH-CAM band edges of the host in our DFT code (10 atoms): 94 s on 8 vCPUs (AMD EPYC)."]}